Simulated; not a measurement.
{"formula": "Sc4Pd2AuZn", "space_group": "R-3m", "property": "surface energy and work function", "of": {"face": "(0 0 0 1)", "termination": "half a plane of Au, with Sc at 0.97 Å beneath it as cut"}, "method": {"name": "r²SCAN on a slab", "program": "dft", "known_error": "In our r²SCAN tests, work functions were 0.2 eV too low on average and up to 0.7 (37 faces of 16 crystals), and five elements' mean surface energies within 21% of measurement; compounds' are untested."}, "notes": ["The surface stress is rough: in our test on one face of a metal, it went from 0.8 to 1.9 N/m with the mesh and the thickness.", "The cut leaves half of one plane on each side, and a face that ends in a whole plane can have very different values.", "The cut breaks 20.9 Sc–Au (2.88 to 2.89 Å), 15.7 Pd–Au (3.40 Å), 15.7 Sc–Sc (3.34 Å) and 10.5 Sc–Pd (3.02 Å) bonds per nm², for the two new faces together.", "The slab is bare and stoichiometric. A learned potential (PET-OMat) chose its cut and starting positions, from which r²SCAN relaxed it. A reconstruction may have been missed, and no other thickness was tried.", "The values leave out spin–orbit coupling."], "values": {"surface_energy_J_per_m2": 1.35, "work_function_eV": 3.38, "tensile_surface_stress_averaged_over_directions_N_per_m": 1.9, "outer_atoms_move_out_from_slab_middle_A": {"Au": -0.31}}, "structure": {"cell": {"a": 4.696, "c": 23.162}, "sites": [["Sc", "6c", 0, 0, 0.1247], ["Sc", "6c", 0, 0, 0.3753], ["Pd", "6c", 0, 0, 0.2448], ["Au", "3a", 0, 0, 0], ["Zn", "3b", 0, 0, 0.5]], "relaxed_in": "r²SCAN", "starting_structure": "a calculated one from the Alexandria database", "slab": {"atoms": 32, "thickness_A": 15.4, "surface_cell": {"a": 4.7, "b": 8.13, "gamma": 90.0}}}, "ground_state": {"method": "r²SCAN", "program": "dft", "energy_above_hull_meV_per_atom": 16, "magnetic_order": "none"}, "notes_on_the_results": {"notes": ["Another cut of this face gives 1.37 J/m², as the mean of its two sides."]}, "run_times": {"this_property": ["The learned potential PET-OMat, first guess at the structure, which DFT may not use (8 atoms): 10 s on 4 vCPUs (Intel Xeon).", "The learned potential PET-OMat, screening and relaxations of candidate slabs, 3 runs (at most 112 atoms): from 41 s (1 face) to 2.2 min (15 faces) on 16 vCPUs (Intel Xeon), summing to 3.6 min.", "r²SCAN relaxation in a fixed cell, 5 runs (cell with vacuum): from 18 s (16 atoms, 64 k-points, 4 steps) to 2.4 min (48 atoms, 20 k-points, 10 steps) on 16 vCPUs (AMD EPYC), summing to 4.9 min.", "r²SCAN single point, 9 runs: from 14 s (16 atoms, 144 k-points, cell with vacuum) to 4.8 min (48 atoms, 42 k-points, cell with vacuum) on 16 vCPUs, summing to 11 min.", "r²SCAN single point (8 atoms, 1,296 k-points): 38 s on 4 vCPUs (AMD EPYC).", "Together these used 5.4 vCPU-hours.", "These runs were for 5 cuts of its faces together."]}}